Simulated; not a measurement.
{"series": "on α-cristobalite SiO₂(101) with 4.9 single silanols per nm²: first Hf(NEt₂)₄ binds at O–H and loses NEt₂ as HNEt₂; and in this step HY replaces the grafted group's NEt₂ with Y, releasing HNEt₂", "what_changes": "the molecule HY", "about": "These values are gathered from the members' own records, and the series may have further members that aren't given here. A pair of members is compared in the methods that have both. The methods disagree on it if two put it in opposite orders, each by more than any stated margin, and it's otherwise too close to tell if one is within that margin. Signs are counted likewise. A percentage is null where the mean size is within the margin. Agreement between methods doesn't show that they're right.", "quantities": [{"quantity": "the barrier from the lowest earlier minimum on the surface to the saddle, in eV"}, {"quantity": "the largest rise on the whole way from the reactants to the products, any desorption included, in eV"}, {"quantity": "the saddle's energy from the gas, in eV"}, {"quantity": "the adsorption energy, in eV", "methods_and_checks": ["Plane-wave PAW DFT on slabs in the DFT code, with no zero-point terms. A learned potential proposed the structures, r²SCAN+rVV10 converged them, and any other method is a single point on those. This sort of step missed our check against measurements. Against 4 measured apparent activation energies, of silanes with silica's OH and of water with Al–CH₃, with zero-point terms added, r²SCAN+rVV10 was off by 0.27 eV on average (31% of their mean size), and too low in 2. On the same structures the error was 0.26 eV (30%) in HSE06-D3(BJ), 0.28 eV (33%) in rev-vdW-DF2, 0.48 eV (56%) in RPBE. Of 5 differences over 0.3 eV between those cases, r²SCAN+rVV10 had the right sign in 3, and was off by 0.45 eV (55%) on average. One reference was measured in supercritical CO₂, and one is our slope through two measured rates. No barrier of a metal precursor, or on a nitride, was checked. As a rough test of energies, one molecule's ligand exchanges in r²SCAN+rVV10 released this share of a whole cycle's measured heat, which includes the film's condensation: 72% for Al₂O₃. RPBE has no dispersion term, so can put a state that dispersion binds, as it does a large adsorbed molecule, far too high. The methods' agreement is therefore also counted without it."], "members": [{"member": "H₂O", "note": "Its own record lists a doubt.", "r²SCAN+rVV10": -0.84, "HSE06-D3(BJ)": -0.81, "rev-vdW-DF2": -0.79, "RPBE": -0.39, "ωB97M-V": -0.74}, {"member": "H₂S", "note": "Its own record lists a doubt.", "r²SCAN+rVV10": -0.46, "HSE06-D3(BJ)": -0.52, "rev-vdW-DF2": -0.43, "RPBE": -0.02, "ωB97M-V": -0.44}, {"member": "NH₃", "note": "Its own record lists a doubt.", "r²SCAN+rVV10": -0.73, "HSE06-D3(BJ)": -0.66, "rev-vdW-DF2": -0.64, "RPBE": -0.11, "ωB97M-V": -0.66}], "agreement": {"margin": 0.03, "all methods but RPBE": {"on_each_member's_sign": {"agree": 3, "disagree": 0}, "on_each_pair's_order": {"agree": 3, "disagree": 0}}, "all methods": {"on_each_member's_sign": {"agree": 2, "disagree": 0, "too_close_to_tell": 1}, "on_each_pair's_order": {"agree": 3, "disagree": 0}}, "HSE06-D3(BJ) against r²SCAN+rVV10": {"on_each_member's_sign": {"agree": 3, "disagree": 0}, "on_each_pair's_order": {"agree": 3, "disagree": 0}, "mean_difference": 0.0133, "mean_absolute_difference_as_percent_of_the_mean_size": 7.9, "mean_absolute_difference_in_changes_between_members_as_percent_of_their_mean_size": 34.2}, "rev-vdW-DF2 against r²SCAN+rVV10": {"on_each_member's_sign": {"agree": 3, "disagree": 0}, "on_each_pair's_order": {"agree": 3, "disagree": 0}, "mean_difference": 0.0567, "mean_absolute_difference_as_percent_of_the_mean_size": 8.4, "mean_absolute_difference_in_changes_between_members_as_percent_of_their_mean_size": 15.8}, "ωB97M-V against r²SCAN+rVV10": {"on_each_member's_sign": {"agree": 3, "disagree": 0}, "on_each_pair's_order": {"agree": 3, "disagree": 0}, "mean_difference": 0.0633, "mean_absolute_difference_as_percent_of_the_mean_size": 9.4, "mean_absolute_difference_in_changes_between_members_as_percent_of_their_mean_size": 21.1}, "RPBE against r²SCAN+rVV10": {"on_each_member's_sign": {"agree": 2, "disagree": 0, "too_close_to_tell": 1}, "on_each_pair's_order": {"agree": 3, "disagree": 0}, "mean_difference": 0.503, "mean_absolute_difference_as_percent_of_the_mean_size": 74.4, "mean_absolute_difference_in_changes_between_members_as_percent_of_their_mean_size": 47.4}}}, {"quantity": "the reaction energy, in eV", "methods_and_checks": ["Plane-wave PAW DFT on slabs in the DFT code, with no zero-point terms. A learned potential proposed the structures, r²SCAN+rVV10 converged them, and any other method is a single point on those. This sort of step missed our check against measurements. Against 4 measured apparent activation energies, of silanes with silica's OH and of water with Al–CH₃, with zero-point terms added, r²SCAN+rVV10 was off by 0.27 eV on average (31% of their mean size), and too low in 2. On the same structures the error was 0.26 eV (30%) in HSE06-D3(BJ), 0.28 eV (33%) in rev-vdW-DF2, 0.48 eV (56%) in RPBE. Of 5 differences over 0.3 eV between those cases, r²SCAN+rVV10 had the right sign in 3, and was off by 0.45 eV (55%) on average. One reference was measured in supercritical CO₂, and one is our slope through two measured rates. No barrier of a metal precursor, or on a nitride, was checked. As a rough test of energies, one molecule's ligand exchanges in r²SCAN+rVV10 released this share of a whole cycle's measured heat, which includes the film's condensation: 72% for Al₂O₃. RPBE has no dispersion term, so can put a state that dispersion binds, as it does a large adsorbed molecule, far too high. The methods' agreement is therefore also counted without it."], "members": [{"member": "H₂O", "note": "Its own record lists a doubt.", "r²SCAN+rVV10": -0.59, "HSE06-D3(BJ)": -0.57, "rev-vdW-DF2": -0.58, "RPBE": -1.47, "ωB97M-V": -0.52}, {"member": "H₂S", "note": "Its own record lists a doubt.", "r²SCAN+rVV10": -0.46, "HSE06-D3(BJ)": -0.56, "rev-vdW-DF2": -0.46, "RPBE": -1.24, "ωB97M-V": -0.38}, {"member": "NH₃", "note": "Its own record lists a doubt.", "r²SCAN+rVV10": -0.03, "HSE06-D3(BJ)": -0.06, "rev-vdW-DF2": -0.06, "RPBE": -0.91, "ωB97M-V": 0.03}], "agreement": {"margin": 0.03, "all methods but RPBE": {"on_each_member's_sign": {"agree": 2, "disagree": 0, "too_close_to_tell": 1}, "on_each_pair's_order": {"agree": 2, "disagree": 0, "too_close_to_tell": 1}}, "all methods": {"on_each_member's_sign": {"agree": 2, "disagree": 0, "too_close_to_tell": 1}, "on_each_pair's_order": {"agree": 2, "disagree": 0, "too_close_to_tell": 1}}, "HSE06-D3(BJ) against r²SCAN+rVV10": {"on_each_member's_sign": {"agree": 2, "disagree": 0, "too_close_to_tell": 1}, "on_each_pair's_order": {"agree": 2, "disagree": 0, "too_close_to_tell": 1}, "mean_difference": -0.0367, "mean_absolute_difference_as_percent_of_the_mean_size": 13.9, "mean_absolute_difference_in_changes_between_members_as_percent_of_their_mean_size": 21.4}, "rev-vdW-DF2 against r²SCAN+rVV10": {"on_each_member's_sign": {"agree": 2, "disagree": 0, "too_close_to_tell": 1}, "on_each_pair's_order": {"agree": 3, "disagree": 0}, "mean_difference": -0.00667, "mean_absolute_difference_as_percent_of_the_mean_size": 3.7, "mean_absolute_difference_in_changes_between_members_as_percent_of_their_mean_size": 7.1}, "ωB97M-V against r²SCAN+rVV10": {"on_each_member's_sign": {"agree": 2, "disagree": 0, "too_close_to_tell": 1}, "on_each_pair's_order": {"agree": 3, "disagree": 0}, "mean_difference": 0.07, "mean_absolute_difference_as_percent_of_the_mean_size": 19.4, "mean_absolute_difference_in_changes_between_members_as_percent_of_their_mean_size": 3.6}, "RPBE against r²SCAN+rVV10": {"on_each_member's_sign": {"agree": 2, "disagree": 0, "too_close_to_tell": 1}, "on_each_pair's_order": {"agree": 3, "disagree": 0}, "mean_difference": -0.847, "mean_absolute_difference_as_percent_of_the_mean_size": 235.2, "mean_absolute_difference_in_changes_between_members_as_percent_of_their_mean_size": 17.9}}}]}